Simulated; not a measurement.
{"formula": "BaZnF4", "space_group": "Cmc2_1", "property": "the electronic and static permittivities, Born charges and optical vibrations at Γ", "method": {"name": "the dielectric response, starting from the crystal as relaxed in r²SCANh", "program": "our DFT code", "run_in": "r²SCANh", "as_run": ["Our DFT code calculated the response to a field and the vibrations at Γ by perturbation theory in r²SCANh, for the relaxed crystal. The force constants come from a coarser k-mesh than usual, and are corrected by the change that r²SCAN shows between the two."], "by_quantity": ["birefringence: r²SCANh, of the electrons alone, at long wavelengths; in size", "refractive index: r²SCANh, of the electrons alone, at long wavelengths"], "in_general": "Perturbation theory gives the electronic permittivity and, except in most magnets, the Born charges. Where it can't take the ground state's functional, another stands in. Harmonic vibrations give the ions' part. Against measurements, r²SCAN's electronic permittivity was typically 5% off (HSE06's 2%), at worst 31% high or 66% low, and the top frequency 3%. Across 120 crystals, r²SCAN's static permittivity was typically 4% off below 20, and 21% above. Our DFT code gives the electrons' response and force constants. A repeat uses VASP. Our own scripts take slopes where runs give only forces or Berry phases, impose symmetry and sum rules, find the modes, and apply Gonze and Lee's formulas."}, "notes": ["Our DFT code calculated the response to a field and the vibrations at Γ by perturbation theory in r²SCANh, for the relaxed crystal. The force constants come from a coarser k-mesh than usual, and are corrected by the change that r²SCAN shows between the two."], "values": {"electronic_permittivity": 2.34, "static_permittivity": 11.8, "refractive_index": 1.531, "birefringence": 0.03, "lowest_optical_vibration_at_Γ_in_cm⁻¹": 54, "highest_vibration_at_Γ_without_the_longitudinal_shift_in_cm⁻¹": 490, "highest_vibration_at_Γ_with_the_longitudinal_shift_in_cm⁻¹": 504}, "structure": {"cell": {"a": 4.201, "b": 14.481, "c": 5.815}, "sites": [["Ba", "4a", 0, 0.1467, 0], ["Zn", "4a", 0, 0.4123, 0.0379], ["F", "4a", 0, 0.0779, 0.549], ["F", "4a", 0, 0.3013, 0.2395], ["F", "4a", 0, 0.3314, 0.7678], ["F", "4a", 0, 0.4717, 0.3616]], "relaxed_in": "r²SCANh", "starting_structure": "a measured one from the Crystallography Open Database"}, "notes_on_the_results": {"notes": ["Electronic permittivity ε∞, with the ions held: 2.38 along a, 2.29 along b and 2.35 along c, with a mean of 2.34. Well below the gap and above the vibrations, the mean gives a refractive index of 1.531, and the birefringence is 0.030.", "Born charges in e, as means over directions: Ba +2.63 (principal values +2.33, +2.74 and +2.83), Zn +2.26, F1 −1.22 (principal values −1.67, −1.14 and −0.87), F2 −1.24, F3 −1.23 (principal values −1.40, −1.24 and −1.03), F4 −1.20 (principal values −1.56, −1.03 and −1.02). For a shift and a field along c they are +2.62, +2.32, −1.10, −1.20, −1.38 and −1.25.", "Static permittivity, with the ions free and the cell held: 10.0 along a, 16.0 along b and 9.43 along c, with a mean of 11.8. Of the 9.47 that the ions add to the mean, 3.16 comes from the vibration at 54 cm⁻¹ (kinetic energy 60% Ba and 30% F), 1.61 from that at 171 cm⁻¹ (76% F and 22% Zn) and 0.80 from that at 202 cm⁻¹ (88% F and 11% Ba). The polar vibrations' mean frequency, weighted by what each adds and taken over inverse squares, is 81 cm⁻¹.", "Optical vibrations at Γ, without the longitudinal shift, run from 54 to 490 cm⁻¹, and number 33. The lowest one's kinetic energy is 60% Ba and 30% F, and the highest one's 97% F. With the field that a long polar wave brings, the highest frequency in any direction is 504 cm⁻¹, and that vibration's kinetic energy is 89% F and 11% Zn."]}, "run_times": {"this_calculation": ["Our DFT code, r²SCANh DFPT Γ-point phonons with their ground state (12 atoms, 36 k-points): 16 min on 16 vCPUs (AMD EPYC).", "Our DFT code, r²SCAN DFPT Γ-point phonons with their ground state, 2 runs (12 atoms): 86 s (48 k-points) and 1.8 min (36 k-points) on 16 vCPUs.", "Our DFT code, r²SCANh single point (12 atoms, 20 k-points): 17 s on 16 vCPUs (AMD EPYC).", "Our DFT code, r²SCANh DFPT permittivity and Born charges with their ground state (12 atoms, 20 k-points): 1.9 min on 16 vCPUs (AMD EPYC).", "Together these used 5.8 vCPU-hours."]}}